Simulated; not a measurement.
{"series": "Exchange of acac in M(acac)(CO)2 with H2, in the gas", "what_changes": "the central atom, M", "about": "These values are gathered from the members' own records, and the series may have further members that aren't given here. A pair of members is compared in the methods that have both. The methods disagree on it if two put it in opposite orders, each by more than any stated margin, and it's otherwise too close to tell if one is within that margin. Signs are counted likewise. A percentage is null where the mean size is within the margin. Agreement between methods doesn't show that they're right.", "quantities": [{"quantity": "the reaction's enthalpy at 298 K, in kJ/mol", "methods_and_checks": ["Single points, in Gaussian bases, on PBE0-D3(BJ) structures, with shared vibrational and spin–orbit terms. CCSD(T) is in a triple-zeta basis, with MP2's correction to quadruple zeta. A member may never have been made. The check that follows covers only the members that are marked as within it. On 30 measured exchange enthalpies (nearly all the mean, per ligand, of replacing all of a centre's halides, methyls or hydrides with HF or water), ωB97M-V is off by a mean of 5 kJ/mol (11%), and passes the marks that were set beforehand."], "members": [{"member": "Co(acac)(CO)2", "note": "The methods disagree on the spin of Co(acac)(CO)2: the singlet is lower in r²SCAN-D4 and ωB97M(2). Every value is for the triplet. The methods disagree on the spin of CoH(CO)2: the broken-symmetry singlet (a mixture of spins, with ⟨S²⟩ = 0.82 in ωB97M-V) is lower in ωB97M(2). Every value is for the triplet. CCSD(T) is unsure for CoH(CO)2, whose T1 diagnostic is 0.043.", "ωB97M-V": 164.3, "PBE0-D3(BJ)": 157.1, "r²SCAN-D4": 180.5, "ωB97M(2)": 187.8, "CCSD(T)": 188.9}, {"member": "Ir(acac)(CO)2", "ωB97M-V": 183.9, "PBE0-D3(BJ)": 175.6, "r²SCAN-D4": 191.2, "ωB97M(2)": 203.1, "CCSD(T)": 192.3}], "agreement": {"margin": 4.0, "all methods": {"on_each_member's_sign": {"agree": 2, "disagree": 0}, "on_each_pair's_order": {"agree": 0, "disagree": 0, "too_close_to_tell": 1}}, "PBE0-D3(BJ) against ωB97M-V": {"on_each_member's_sign": {"agree": 2, "disagree": 0}, "on_each_pair's_order": {"agree": 1, "disagree": 0}, "mean_difference": -7.75, "mean_absolute_difference_as_percent_of_the_mean_size": 4.5, "mean_absolute_difference_in_changes_between_members_as_percent_of_their_mean_size": 5.6}, "r²SCAN-D4 against ωB97M-V": {"on_each_member's_sign": {"agree": 2, "disagree": 0}, "on_each_pair's_order": {"agree": 1, "disagree": 0}, "mean_difference": 11.7, "mean_absolute_difference_as_percent_of_the_mean_size": 6.7, "mean_absolute_difference_in_changes_between_members_as_percent_of_their_mean_size": 45.4}, "ωB97M(2) against ωB97M-V": {"on_each_member's_sign": {"agree": 2, "disagree": 0}, "on_each_pair's_order": {"agree": 1, "disagree": 0}, "mean_difference": 21.3, "mean_absolute_difference_as_percent_of_the_mean_size": 12.3, "mean_absolute_difference_in_changes_between_members_as_percent_of_their_mean_size": 21.9}, "CCSD(T) against ωB97M-V": {"on_each_member's_sign": {"agree": 2, "disagree": 0}, "on_each_pair's_order": {"agree": 0, "disagree": 0, "too_close_to_tell": 1}, "mean_difference": 16.5, "mean_absolute_difference_as_percent_of_the_mean_size": 9.5, "mean_absolute_difference_in_changes_between_members_as_percent_of_their_mean_size": 82.7}}}, {"quantity": "the saddle point's enthalpy over the separate reactants at 298 K, in kJ/mol", "methods_and_checks": ["Single points, in Gaussian bases, on PBE0-D3(BJ) structures, with shared vibrational and spin–orbit terms. CCSD(T) is in a triple-zeta basis, with MP2's correction to quadruple zeta. A member may never have been made. The check that follows covers only the members that are marked as within it. A check on 9 measured activation energies (of β-hydride elimination from alkyls of B, Al and Ga, and of the decay of SiH4, Si2H6 and GeH4) missed its marks, as only 5 gave a saddle in PBE0. With ωB97M-V added for such saddles, 9 of the same cases give one, and ωB97M-V is off by a mean of 10 kJ/mol (6.3%), and most on Si2H6, whose saddle lies under its products. Its changes between like molecules are 83% off, and too few are clear for a verdict. Any complex of the two reactants isn't calculated here. Where a Lewis acid meets a base such as NH3 or H2O, the barrier from their complex can be higher by 100 kJ/mol or more."], "members": [{"member": "Co(acac)(CO)2", "note": "In enthalpy the saddle lies below the separate products, so parting those takes more than this barrier. Oxidative addition followed by reductive elimination, a common path on a centre with d electrons to spare, wasn't searched. The methods disagree on the spin of Co(acac)(CO)2: the singlet is lower in r²SCAN-D4 and ωB97M(2). Every value is for the triplet. Its own record has more doubts.", "ωB97M-V": 105.9, "PBE0-D3(BJ)": 87.6, "r²SCAN-D4": 88.2, "ωB97M(2)": 98.1, "CCSD(T)": 106.7}, {"member": "Ir(acac)(CO)2", "note": "In enthalpy the saddle lies below the separate products, so parting those takes more than this barrier. Oxidative addition followed by reductive elimination, a common path on a centre with d electrons to spare, wasn't searched.", "ωB97M-V": 129.6, "PBE0-D3(BJ)": 121.7, "r²SCAN-D4": 128.0, "ωB97M(2)": 134.4, "CCSD(T)": 135.9}], "agreement": {"margin": 4.0, "all methods": {"on_each_member's_sign": {"agree": 2, "disagree": 0}, "on_each_pair's_order": {"agree": 1, "disagree": 0}}, "PBE0-D3(BJ) against ωB97M-V": {"on_each_member's_sign": {"agree": 2, "disagree": 0}, "on_each_pair's_order": {"agree": 1, "disagree": 0}, "mean_difference": -13.1, "mean_absolute_difference_as_percent_of_the_mean_size": 11.1, "mean_absolute_difference_in_changes_between_members_as_percent_of_their_mean_size": 43.9}, "r²SCAN-D4 against ωB97M-V": {"on_each_member's_sign": {"agree": 2, "disagree": 0}, "on_each_pair's_order": {"agree": 1, "disagree": 0}, "mean_difference": -9.65, "mean_absolute_difference_as_percent_of_the_mean_size": 8.2, "mean_absolute_difference_in_changes_between_members_as_percent_of_their_mean_size": 67.9}, "ωB97M(2) against ωB97M-V": {"on_each_member's_sign": {"agree": 2, "disagree": 0}, "on_each_pair's_order": {"agree": 1, "disagree": 0}, "mean_difference": -1.5, "mean_absolute_difference_as_percent_of_the_mean_size": 5.4, "mean_absolute_difference_in_changes_between_members_as_percent_of_their_mean_size": 53.2}, "CCSD(T) against ωB97M-V": {"on_each_member's_sign": {"agree": 2, "disagree": 0}, "on_each_pair's_order": {"agree": 1, "disagree": 0}, "mean_difference": 3.55, "mean_absolute_difference_as_percent_of_the_mean_size": 3.0, "mean_absolute_difference_in_changes_between_members_as_percent_of_their_mean_size": 23.2}}}]}